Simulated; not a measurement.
{"formula": "Cs2TlRhF6", "space_group": "Fm-3m", "property": "orbital make-up of the electronic states", "method": {"name": "r²SCAN, with Löwdin's projections of the states", "program": "our DFT code", "known_error": "In our tests on 61 crystals, our DFT code and VASP agreed within 0.05 eV on a centre and 1 point on a share nine times in ten, but another choice of orbitals often changes a share by 10 to 60% of itself, and typically moves a centre by 0.1 eV, or by 0.3 for an early metal's d and 0.7 for a metal's p."}, "notes": ["Our DFT code projects the states on free atoms' orbitals, made orthogonal by Löwdin's method, and our own script averages over energy, so counts and shares are approximate.", "A shell's centre is the mean energy of the middle 80% of its filled states, over all its element's atoms, and its marks are the means around their 10% and 90% points. Its count includes its share of the bonds, so a formally empty shell has one too.", "What a shell has below the lowest energy that is counted, as in the 2s bands of N, O and F, is left out, so its count can be short.", "Energies are from the valence-band top, and states are counted down to −12 eV, or −17 for Cs 5p and Tl 6s. A shell may have gaps between its marks, so its centre is a mean and needn't be a level. Weight in a distant band can pull a mark far out, and the centre too.", "The shares of the highest filled and the lowest empty state are means over any states that are degenerate with them. Those within 0.3 eV can differ, since a flatter band nearby can outweigh that state.", "The rest of the states lies in shells that aren't named, such as most elements' outer s, or in no orbital, as between the atoms. Most metals' empty p shells aren't projected on, so their neighbours' counts and shares take in part of that weight.", "The empty d shell of Cs isn't projected on, so the other atoms' shares take in part of that weight.", "These states are calculated without spin–orbit coupling, which would split Cs 5p and Tl 6p.", "The remaining notes are on the crystal's structure and ground state.", "In our tests on compounds of Rh, Ir, Pd, Pt or Au with oxygen or a halogen, the gap in r²SCAN was typically 30 to 50% narrower than HSE06's, which may itself be too wide.", "With spin–orbit coupling a gap in r²SCAN is usually too narrow, so it needn't be nearer the real one than the gap without."], "values": {"filled_shells": {"Cs 5p": {"electrons_per_atom": 5.9, "centre_eV": -7.34, "lower_mark_eV": -7.6, "upper_mark_eV": -6.4}, "Tl 6s": {"electrons_per_atom": 1.8, "centre_eV": -3.08, "lower_mark_eV": -6.6, "upper_mark_eV": -1.5}, "Tl 6p": {"electrons_per_atom": 0.4, "centre_eV": -5.53, "lower_mark_eV": -7.5, "upper_mark_eV": -2.9}, "Rh 4d": {"electrons_per_atom": 7.1, "centre_eV": -1.64, "lower_mark_eV": -5.7, "upper_mark_eV": 0.0}, "F 2p": {"electrons_per_atom": 5.6, "centre_eV": -4.01, "lower_mark_eV": -5.7, "upper_mark_eV": -2.6}}, "shares_within_0.3_eV_of_the_valence_band_top_percent": {"Rh 4d": 75, "F 2p": 24, "the rest": 2}, "shares_within_0.3_eV_of_the_conduction_band_bottom_percent": {"Rh 4d": 62, "F 2p": 21, "Tl 6p": 10, "the rest": 6}, "shares_of_the_highest_filled_state_percent": {"Rh 4d": 74, "F 2p": 25, "the rest": 1}, "shares_of_the_lowest_empty_state_percent": {"Rh 4d": 62, "F 2p": 18, "Tl 6p": 13, "the rest": 7}}, "structure": {"cell": {"a": 9.228}, "sites": [["Cs", "8c", 0.25, 0.25, 0.25], ["Tl", "4a", 0, 0, 0], ["Rh", "4b", 0.5, 0.5, 0.5], ["F", "24e", 0.2841, 0, 0]], "relaxed_in": "r²SCAN", "starting_structure": "a calculated one from the Materials Project"}, "ground_state": {"method": "r²SCAN", "program": "our DFT code", "energy_above_hull_meV_per_atom": 0, "magnetic_order": "none"}, "notes_on_the_results": {"notes": ["The highest energy at which Cs 5p holds most of the states is −7.01 eV, and the next band begins 0.40 eV above that."]}, "run_times": {"this_property": ["Our DFT code, r²SCAN single point with density of states (10 atoms, 5×5×5 k-mesh, 11×11×11 k-mesh for the density of states): 7 s on 16 vCPUs (Intel Xeon)."]}}